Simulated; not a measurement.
{"formula": "KCoScCl6", "space_group": "C2", "property": "Bader charges", "method": {"name": "r²SCAN+U+rVV10 (U = 2.3 eV on Co), with Bader's analysis of the density", "program": "our DFT code", "known_error": "In our tests on over 100 crystals, our DFT code's and VASP's mean charges of an element differed by 0.01 e in the median, and by about 0.3 e at most, in perchlorates, where our DFT code's match a calculation with all the electrons."}, "notes": ["A Bader charge is not an oxidation state: in a salt it's usually smaller, and in an alloy it also counts how the atoms share the space.", "Our own script averages the atoms' charges, and gives any maximum of the density on a bond between two like atoms of a non-metal or metalloid to those atoms.", "The remaining notes are on the crystal's structure and ground state.", "The crystal's structure is within 0.1 Å of space group P312.", "In our tests on five chlorides and bromides, the gap in r²SCAN with a U was up to 1.5 eV too narrow.", "r²SCAN+U+rVV10 can choose the wrong magnetic order, or give one to a crystal that really has none.", "With a U, an order of the d orbitals can distort a crystal far more than it really does."], "caution": "The crystal's structure or ground state is in some doubt; see the notes after the results.", "structure": {"cell": {"a": 6.389, "b": 11.103, "c": 6.749, "beta": 90.17}, "sites": [["K", "2a", 0, 0, 0], ["Co", "2b", 0, 0.6665, 0.5], ["Sc", "2b", 0, 0.3337, 0.5], ["Cl", "4c", 0.1252, 0.5021, 0.7126], ["Cl", "4c", 0.1808, 0.8146, 0.7085], ["Cl", "4c", 0.1879, 0.1839, 0.71]], "relaxed_in": "r²SCAN+U+rVV10 (U = 2.3 eV on Co)", "starting_structure": "a calculated one from the Alexandria database"}, "values": {"mean_charges_e": {"K": 0.88, "Co": 1.29, "Sc": 2.03, "Cl": -0.7}, "mean_basin_volumes_Å3": {"K": 21.6, "Co": 10.6, "Sc": 9.6, "Cl": 32.0}}, "ground_state": {"method": "r²SCAN+U+rVV10", "program": "our DFT code", "energy_above_hull_meV_per_atom": 13, "magnetic_order": "ferromagnetic", "kind_of_order_is_decided_in_this_method": false}, "notes_on_the_results": {"notes": ["The basins leave out 2% of the cell, where the density is under 0.001 electrons per bohr³.", "The remaining notes are on the crystal's structure and ground state.", "The crystal's relaxation began in space group P312 with 9 atoms in the primitive cell, and didn't keep that symmetry.", "The magnetic order is undecided, since the lowest states are too close to rank with confidence."]}, "run_times": {"this_property": ["Our DFT code, r²SCAN+U+rVV10 single point with Bader charges (9 atoms, 180 k-points, spin-polarised): 79 s on 16 vCPUs (Intel Xeon)."]}}